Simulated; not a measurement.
{"formula": "Cs2HfF6", "space_group": "P-3m1", "property": "the optical frequencies, with the atoms that move in each", "method": {"name": "lattice dynamics at Γ, starting from the crystal as relaxed in vdW-DF2", "program": "VASP 6.6.1", "run_in": "vdW-DF2", "as_run": ["VASP calculated the vibrations at Γ from displacements in vdW-DF2, for the relaxed crystal."], "in_general": "The harmonic frequencies at the zone centre of the primitive cell are calculated in the ground state's own method and magnetic order, for a metal or an insulator. They leave out the longitudinal shift, anharmonicity and the rest of the zone, so they can't show that a crystal is stable. Against 15 or more crystals' measurements, r²SCAN's and HSE06's highest frequency was typically 2 or 3% off, more if soft. Our DFT code gives the force constants, or VASP the forces on displaced atoms, from which our own scripts take them. The scripts impose the crystal's symmetry and the acoustic sum rule, and find the modes."}, "notes": ["VASP calculated the vibrations at Γ from displacements in vdW-DF2, for the relaxed crystal."], "structure": {"cell": {"a": 6.508, "c": 5.066}, "sites": [["Cs", "2d", "1/3", "2/3", 0.3056], ["Hf", "1a", 0, 0, 0], ["F", "6i", 0.1514, 0.8486, 0.7771]], "relaxed_in": "vdW-DF2", "starting_structure": "a measured one from the Crystallography Open Database"}, "values": {"lowest_optical_vibration_at_Γ_in_cm⁻¹": 57, "highest_vibration_at_Γ_without_the_longitudinal_shift_in_cm⁻¹": 552}, "notes_on_the_results": {"notes": ["Optical vibrations at Γ in cm⁻¹, each with the element that has the largest share of its kinetic energy: 57 (100% Cs), 65 (100% F), 65 (52% Cs), 66 (×2, 56% F), 77 (×2, 56% Cs), 79 (×2, 52% Cs), 140 (×2, 100% F), 154 (100% F), 164 (75% F), 198 (×2, 72% F), 230 (×2, 100% F), 241 (100% F), 445 (86% F), 451 (×2, 84% F), 451 (×2, 100% F), 552 (100% F). In a polar crystal these are the transverse frequencies.", "Each element's frequency in cm⁻¹, if one of its atoms moved in every primitive cell, all in step, with the other atoms held, as a root mean square over sites and directions: Cs 61, Hf 203 and F 293. The root mean square of all the frequencies at Γ, with the three acoustic ones as zero, is 250 cm⁻¹."]}, "run_times": {"this_calculation": ["VASP, vdW-DF2 forces in one displaced cell for Γ phonons, 7 runs (9 atoms, 60 k-points): 64 s to 1.7 min each on 16 vCPUs, summing to 10 min."]}}